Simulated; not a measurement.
{"formula": "Cu2CdGeSe3S", "space_group": "Cm", "property": "doping limits", "method": {"name": "r²SCAN supercells of the charged native defects, at one k-point, corrected for their size, and set against HSE06's band edges", "program": "VASP 6.6.1, with our DFT code for the band edges and the permittivity, and pydefect 0.10.1 for the correction", "known_error": "Where two crystals' limits differed by 0.75 eV or more, the one with the lower value had reached the higher measured carrier density in 26 of 26 p-type pairs, mostly against three oxides, and 36 of 47 n-type ones, and in wide gaps the limits can be too hopeful by 0.7 eV or more."}, "notes": ["A limit is the Fermi level at which the first of these native defects costs nothing, and says nothing of whether a dopant dissolves or is shallow.", "The remaining notes are on the crystal's structure and ground state.", "r²SCAN puts Cu's and Ag's filled d levels too high, so such a compound's gap is typically 0.6 to 1.1 eV too narrow, and can close."], "structure": {"cell": {"a": 8.054, "b": 8.074, "c": 6.76, "beta": 126.05}, "sites": [["Cu", "4b", 0, 0.2356, 0], ["Cd", "2a", 0.4869, 0, 0.4781], ["Ge", "2a", 0.9993, 0, 0.4831], ["Se", "2a", 0.6307, 0, 0.2102], ["Se", "4b", 0.1311, 0.2315, 0.757], ["S", "2a", 0.0929, 0, 0.2239]], "relaxed_in": "r²SCAN", "starting_structure": "a calculated one from the Open Quantum Materials Database"}, "values": {"host_band_gap_eV": 1.02, "p_type_limit_above_valence_band_eV": 0.08, "n_type_limit_below_conduction_band_eV": 0.26, "growth_for_these_limits": "the only one that competing phases leave"}, "ground_state": {"method": "r²SCAN", "program": "our DFT code", "energy_above_hull_meV_per_atom": 9, "magnetic_order": "none"}, "notes_on_the_results": {"notes": ["The limits are from vacancies of Cu, Cd, Ge, Se and S; interstitial Cu, Cd, Ge, Se and S; the antisites S on Cu, S on Cd, S on Ge, Se on Cu, Se on Cd, Se on Ge, Cu on S, Cu on Se, Cd on S, Cd on Se, Cd on Cu, Ge on Cu, Ge on Cd, Cu on Cd, Cu on Ge, Cd on Ge, Ge on S and Ge on Se. Net charges are in brackets, with any spin. With its electrons paired, each is taken at its usual charges, or, if it has none, at growing charges of both signs, up to one that is too great for it, and beyond 4 only as far as its ions' full charges lead. Unpaired electrons are tried where one of those states has a level for them. A listed state needn't be the defect's stable one anywhere in the gap, and at a high charge may include carriers that the host traps beside it. The supercell has 48 atoms, and its images lie 10.5 Å apart. There, at one mean-value k-point, away from Γ, VASP relaxed 122 defect structures with PBEsol, and then, with r²SCAN, each defect's best at each charge that it held. A relaxation stops, often at its first step in the second functional, once it is predicted to gain under 4 meV more in the first or 8 meV in the second, and that gain is counted. One that runs out of steps may have up to 50 meV left. The size correction (after Kumagai and Oba) uses a static permittivity of 11.6 to 12.0 by axis, from our DFT code's perturbation theory with r²SCAN. That functional gives this crystal a direct gap of only 0.30 eV, so the permittivity is a rough one, from a coarse k-mesh that avoids the points of high symmetry.", "Aligned by the mean electrostatic potential, HSE06's valence-band top lies 0.56 eV below r²SCAN's, and its conduction-band bottom 0.15 eV above r²SCAN's, whose gap is 0.31 eV with the supercell's settings. The chemical potentials are bounded by the crystal's competing phases, calculated in our DFT code with r²SCAN at 0 K. Any lower form of its own formula is ignored. These energies put the crystal 9 meV per atom above its competing phases of other formulas, which is within the functional's error, so it is taken as level with them, which narrows the chemical potentials' range or fixes them.", "p-type limit: 0.08 eV, counted from the valence-band top into the gap. With the Fermi level there, Cd on Cu (+) costs nothing. By HSE06's edges that is too near the edge to tell whether p-type doping is hindered. This is with chemical potentials, counted from the elements at 0 K, of −0.20 eV for Cu, −1.05 eV for Cd, 0.00 eV for Ge, −0.48 eV for Se and −0.71 eV for S, in equilibrium with elemental Ge, solid CdSe from the Materials Project, solid GeSe₂ from the Materials Project, solid Cu₅Ge₂S₇ (structure by analogy) and solid Cu₅Ge₂Se₇ (structure by analogy). The limit depends on how stable solid Cu₅Ge₂Se₇ really is, for which only a predicted structure was used.", "In that growth, with the Fermi level at the valence-band top, the formation energies, in the order in which the donors would pin it, are −0.08 eV for Cd on Cu (+), 0.10 eV for Ge on Cd (2+), 0.63 eV for Ge on Cu (3+), 0.67 eV for Ge on Cu (2+, spin 1/2), 0.34 eV for Ge on Cd (+, spin 1/2), 0.67 eV for interstitial Cu (+), 0.82 eV for Ge on Cu (+), 1.69 eV for interstitial Cd (2+), 1.82 eV for interstitial Ge (2+), 2.73 eV for Cd on Se (2+), 2.86 eV for Cd on S (2+), 1.76 eV for Cu on Se (+), 2.28 eV for Se on Cu (+), 2.57 eV for interstitial Cd (+, spin 1/2), 2.64 eV for Cd on Se (+, spin 1/2), 2.64 eV for Cd on S (+, spin 1/2), 2.71 eV for S on Cu (+), 2.90 eV for Cu on S (+) and 3.75 eV for S on Ge (+, spin 1/2). Where a defect costs more at a greater charge, by these energies it never takes that charge with the Fermi level in the gap. Cd on Cu (+) has 1 S at 2.53 Å and 3 Se at 2.63 to 2.65 Å, where Cu had 1 S at 2.27 Å and 3 Se at 2.42 Å.", "n-type limit: 0.26 eV, counted from the conduction-band bottom into the gap. With the Fermi level there, Cu on Cd (−) costs nothing. By HSE06's edges that is too near the edge to tell whether n-type doping is hindered. This is in the same growth. The limit depends on how stable solid Cu₅Ge₂Se₇ really is, for which only a predicted structure was used.", "In that growth, with the Fermi level at the conduction-band bottom, the formation energies, in the order in which the acceptors would pin it, are −0.26 eV for Cu on Cd (−), −0.20 eV for the Cu vacancy (−), 0.09 eV for the Cd vacancy (2−), 0.91 eV for Cd on Ge (2−), 1.04 eV for Cu on Ge (2−, spin 1/2), 1.58 eV for Cu on Ge (3−), 1.51 eV for Ge on Se (2−), 3.36 eV for the Ge vacancy (4−), 2.83 eV for Cu on Se (3−), 2.03 eV for the S vacancy (2−), 2.10 eV for Ge on S (2−), 3.25 eV for the Ge vacancy (3−, spin 1/2), 2.19 eV for the Se vacancy (2−), 3.38 eV for Cu on S (3−), 4.64 eV for Cd on Se (4−), 4.90 eV for Cd on S (4−), 2.95 eV for Cd on Se (2−), 3.01 eV for Cu on Se (2−, spin 1/2), 1.66 eV for Ge on S (−, spin 1/2), 3.41 eV for interstitial S (2−), 3.48 eV for interstitial Se (2−), 3.50 eV for Cd on S (2−), 1.78 eV for the S vacancy (−, spin 1/2), 2.42 eV for Cu on S (−), 3.17 eV for interstitial S (−, spin 1/2), 3.28 eV for interstitial Se (−, spin 1/2) and 3.50 eV for Cu on Se (−). Where a defect costs more at a greater charge, by these energies it never takes that charge with the Fermi level in the gap. Cu on Cd (−) has 1 S at 2.31 Å and 3 Se at 2.46 Å, where Cd had 1 S at 2.57 Å and 3 Se at 2.65 Å.", "The S vacancy (2+), the S vacancy (+), the Se vacancy (2+), the Se vacancy (+), interstitial Ge (4+), interstitial Ge (3+), S on Cu (3+), S on Cu (2+), S on Cd (4+), S on Cd (2+), S on Cd (3+), S on Cd (+), S on Ge (2+), Se on Cu (3+), Se on Cu (2+), Se on Cd (4+), Se on Cd (2+), Se on Cd (3+), Se on Cd (+), Se on Ge (2+), Se on Ge (+), Cu on S (3+), Cu on S (2+), Cu on Se (3+), Cu on Se (2+), Cd on S (4+), Cd on S (3+), Cd on Se (4+) and Cd on Se (3+) are left out, since each doesn't hold that charge here, and takes electrons from the valence band or from distant atoms. The Se vacancy (−), Cd on S (−), Cd on S (3−), Cd on S (5−) and Cd on Se (3−) are left out, since each doesn't hold that charge here, and gives electrons to the conduction band or to distant atoms. Whether a defect holds a charge was tested only in PBEsol or r²SCAN, so a state that is left out might be held with the Fermi level between r²SCAN's band edge and HSE06's. The p-type limit lies beyond r²SCAN's own band edge, so such a state could pin the Fermi level sooner. A hole or an electron in a wide orbital that is made of a band's own states is taken to move with that band's edge from r²SCAN to HSE06. The formation energies above include that change, which is 0.56 eV for S on Ge (+, spin 1/2), 1.12 eV for Cu on S (+), 1.12 eV for Cd on S (2+), 0.56 eV for Cd on S (+, spin 1/2), 1.12 eV for Cd on Se (2+), 0.56 eV for Cd on Se (+, spin 1/2), 0.56 eV for the Ge vacancy (3−, spin 1/2), 1.12 eV for Cu on Se (−) and 0.56 eV for Cu on Se (2−, spin 1/2)."]}, "run_times": {"this_property": ["Our DFT code, r²SCAN single point (8 atoms, 60 k-points): 16 s on 4 vCPUs (Intel Xeon Platinum 8175M).", "Our DFT code, HSE06 single point with band energies (8 atoms, 80 k-points, bands at 1 k-point): 80 s on 16 vCPUs (AMD EPYC).", "Our DFT code, r²SCAN single point with band energies (8 atoms, 5×5×5 k-mesh, bands at 4 k-points): 15 s on 4 vCPUs (AMD EPYC).", "Our DFT code, r²SCAN DFPT permittivity and Born charges with their ground state (8 atoms, 48 k-points): 2.5 min on 16 vCPUs (AMD EPYC).", "Our DFT code, r²SCAN DFPT Γ-point phonons with their ground state (8 atoms, 48 k-points): 15 min on 16 vCPUs (AMD EPYC).", "pydefect, finite-size charge corrections, 168 runs: 2 to 3 s each on 4 vCPUs, summing to 5.8 min.", "Its runs, timed or not, include those on the perfect crystal, and any on an element, but not those behind its hull of competing phases."]}}